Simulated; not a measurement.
{"formula": "Ba2AgAu4Si3", "space_group": "P-4m2", "property": "relaxed structure and formation energy", "method": {"name": "r²SCAN", "program": "our DFT code", "known_error": "On alloys and other crystals with few anions or none in our tests, it missed measured formation enthalpies by 0.05 eV per atom and volumes by 1.5% on average. Its competing phases and elements may have used any of our builds. Put on one zero, their energies agreed within 0.13 meV per atom in nine of ten, but about one magnetic run in fifty ended in another state."}, "notes": ["A learned potential took the relaxation's first steps, and DFT finished it. No distortion of lower symmetry was looked for, except any that an order of spins or orbitals brings, so the crystal may be unstable against one.", "The values with spin–orbit coupling rest on a further run, with no atom moved. All the others leave it out. In our tests on six compounds, our DFT code and VASP differed by 0.01 eV per atom on average in the coupling's effect on the formation energy.", "The hull is built from a list of measured and predicted phases of these elements, in the same method. Most of those were relaxed by a learned potential and then loosely by DFT, which in a few left the potential's cell as it was.", "In our tests the cohesive energies of 22 transition metals missed by 0.4 eV per atom on average, and a compound carries its elements' errors in proportion.", "The states at the Fermi level are averaged over about 0.1 eV.", "A label such as Au1 counts that element's sites, in the structure's order.", "The formation energy is relative to bcc Ba, fcc Ag, fcc Au and diamond Si.", "Our list of phases has no other structure of this formula, so none was compared."], "values": {"formation_energy_eV_per_atom": -0.46, "energy_above_hull_meV_per_atom": 67, "cohesive_energy_eV_per_atom": 3.92, "band_gap_eV": 0.0, "states_at_fermi_level_per_eV_per_atom": 0.38, "unenhanced_sommerfeld_coefficient_mJ_per_K2_per_mol_of_atoms": 0.89, "density_g_per_cm3": 9.49, "volume_Å3_per_atom": 21.96, "magnetic_order": "none", "formation_energy_with_spin_orbit_eV_per_atom": -0.477, "band_gap_with_spin_orbit_eV": 0.0, "states_at_fermi_level_with_spin_orbit_per_eV_per_atom": 0.38, "dimensions_of_bonding": 3, "is_polar": false, "nearest_neighbours_Å": {"Au–Si": 2.51, "Ag–Au": 2.71, "Ba–Au": 3.45}, "neighbours": {"Ba": "8 Au (4 at 3.45 and 4 at 3.48 Å), 2 Ag at 3.46 Å and 6 Si (2 at 3.46 and 4 at 3.52 Å) [1 more Si at 3.86 Å]", "Ag": "4 Au at 2.71 Å, 4 Si at 3.25 Å and 4 Ba at 3.46 Å", "Au1 and Au2": "4 Si at 2.62 Å, 4 Au at 3.25 Å and 4 Ba at 3.48 Å", "Au3": "3 Si (1 at 2.51 and 2 at 2.71 Å), 2 Ag at 2.71 Å and 4 Ba at 3.45 Å", "Si1": "4 Au at 2.71 Å, 4 Ag at 3.25 Å and 4 Ba at 3.46 Å [distorted cuboctahedron]", "Si2": "5 Au (1 at 2.51 and 4 at 2.62 Å) and 4 Ba at 3.52 Å [1 more Ba at 3.86 Å]"}, "lowest_mixture_of_other_formulas": [{"formula": "BaAu3Si", "space_group": "P4/nmm", "share_of_atoms": 0.592, "formation_energy_eV_per_atom": -0.612, "structure_is_from": "OQMD"}, {"formula": "Ba2AuSi3", "space_group": "Fddd", "share_of_atoms": 0.194, "formation_energy_eV_per_atom": -0.658, "structure_is_by_analogy": true}, {"formula": "Ba4Au3Si20", "space_group": "Pm-3n", "share_of_atoms": 0.114, "formation_energy_eV_per_atom": -0.325, "structure_is_from": "the Materials Project"}, {"formula": "Ag", "share_of_atoms": 0.1}], "energy_above_that_mixture_meV_per_atom": 67}, "structure": {"cell": {"a": 4.6, "c": 10.38}, "sites": [["Ba", "2g", 0, 0.5, 0.2488], ["Ag", "1a", 0, 0, 0], ["Au", "1c", 0.5, 0.5, 0.5], ["Au", "1d", 0, 0, 0.5], ["Au", "2g", 0, 0.5, 0.8626], ["Si", "1b", 0.5, 0.5, 0], ["Si", "2g", 0, 0.5, 0.6206]], "relaxed_in": "r²SCAN", "before_relaxation": {"source": "a calculated one from the Alexandria database", "space_group": "P-4m2", "cell": {"a": 4.659, "c": 10.384}, "sites": [["Ba", "2g", 0, 0.5, 0.2488], ["Ag", "1a", 0, 0, 0], ["Au", "1c", 0.5, 0.5, 0.5], ["Au", "1d", 0, 0, 0.5], ["Au", "2g", 0, 0.5, 0.8615], ["Si", "1b", 0.5, 0.5, 0], ["Si", "2g", 0, 0.5, 0.619]]}}, "notes_on_the_results": {"notes": ["No lower state came from starting with parallel spins."]}, "run_times": {"relaxation_and_ground_state": ["The learned potential PET-MAD, first guess at the structure, which DFT may not use (10 atoms): 10 s on 4 vCPUs (AMD EPYC).", "Our DFT code, r²SCAN single point, 5 runs (10 atoms): from 14 s (144 k-points, light settings) to 28 s (384 k-points) on 4 vCPUs (AMD EPYC), summing to 99 s.", "Our DFT code, r²SCAN relaxation (10 atoms, 192 k-points, 5 steps): 12 s on 16 vCPUs (AMD EPYC).", "Our DFT code, r²SCAN single point with band energies (10 atoms, 196 k-points, bands at 121 k-points): 14 s on 16 vCPUs (AMD EPYC).", "Our DFT code, r²SCAN single point with density of states (10 atoms, 147 k-points, 1,176-point k-mesh for the density of states): 12 s on 16 vCPUs (AMD EPYC).", "Our DFT code, r²SCAN+SOC single point with density of states (10 atoms, 147 k-points, 1,176-point k-mesh for the density of states): 46 s on 16 vCPUs (AMD EPYC).", "Together these used 30 vCPU-minutes."]}}